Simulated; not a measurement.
{"formula": "TlMgF5", "space_group": "C2/c", "property": "orbital make-up of the electronic states", "method": {"name": "r²SCAN, with Löwdin's projections of the states", "program": "our DFT code", "known_error": "In our tests on 61 crystals, our DFT code and VASP agreed within 0.05 eV on a centre and 1 point on a share nine times in ten, but another choice of orbitals often changes a share by 10 to 60% of itself, and typically moves a centre by 0.1 eV, or by 0.3 for an early metal's d and 0.7 for a metal's p."}, "notes": ["Our DFT code projects the states on free atoms' orbitals, made orthogonal by Löwdin's method, and our own script averages over energy, so counts and shares are approximate.", "A shell's centre is the mean energy of the middle 80% of its filled states, over all its element's atoms, and its marks are the means around their 10% and 90% points. Its count includes its share of the bonds, so a formally empty shell has one too.", "What a shell has below the lowest energy that is counted, as in the 2s bands of N, O and F, is left out, so its count can be short.", "Energies are from the valence-band top, and states are counted down to −12 eV, or −17 for Tl 6s. A shell may have gaps between its marks, so its centre is a mean and needn't be a level. Weight in a distant band can pull a mark far out, and the centre too.", "The shares of the highest filled and the lowest empty state are means over any states that are degenerate with them. Those within 0.3 eV can differ, since a flatter band nearby can outweigh that state.", "The rest of the states lies in shells that aren't named, such as most elements' outer s, or in no orbital, as between the atoms. Most metals' empty p shells aren't projected on, so their neighbours' counts and shares take in part of that weight.", "These states are calculated without spin–orbit coupling, which would split Tl 6p.", "The remaining notes are on the crystal's structure and ground state.", "The gap of a halide in r²SCAN is typically 25 to 35% too narrow, by our tests."], "structure": {"cell": {"a": 8.838, "b": 6.479, "c": 7.466, "beta": 114.61}, "sites": [["Tl", "4e", 0, 0.445, 0.25], ["Mg", "4a", 0, 0, 0], ["F", "4e", 0, 0.0912, 0.25], ["F", "8f", 0.0216, 0.3033, 0.9679], ["F", "8f", 0.2426, 0.0447, 0.6301]], "relaxed_in": "r²SCAN", "starting_structure": "a calculated one from the Alexandria database"}, "values": {"filled_shells": {"Tl 6s": {"electrons_per_atom": 0.6, "centre_eV": -4.39, "lower_mark_eV": -4.7, "upper_mark_eV": -3.4}, "Tl 6p": {"electrons_per_atom": 0.5, "centre_eV": -2.17, "lower_mark_eV": -2.9, "upper_mark_eV": -1.1}, "F 2p": {"electrons_per_atom": 5.7, "centre_eV": -1.21, "lower_mark_eV": -3.3, "upper_mark_eV": -0.2}}, "shares_within_0.3_eV_of_the_valence_band_top_percent": {"F 2p": 96, "the rest": 3}, "shares_within_0.3_eV_of_the_conduction_band_bottom_percent": {"Tl 6s": 53, "F 2p": 22, "Tl 6p": 1, "the rest": 24}, "shares_of_the_highest_filled_state_percent": {"F 2p": 99, "the rest": 1}, "shares_of_the_lowest_empty_state_percent": {"Tl 6s": 53, "F 2p": 19, "the rest": 28}}, "ground_state": {"method": "r²SCAN", "program": "our DFT code", "energy_above_hull_meV_per_atom": 23, "magnetic_order": "none"}, "run_times": {"this_property": ["Our DFT code, r²SCAN single point with density of states (14 atoms, 100 k-points, 968-point k-mesh for the density of states): 31 s on 16 vCPUs (Intel Xeon)."]}}